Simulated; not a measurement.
{"formula": "Cs2SrVCl6", "space_group": "Fm-3m", "property": "effective masses", "method": {"name": "r²SCAN+U+rVV10 without spin–orbit coupling or phonons, as the bare bands' conductivity masses, averaged over each edge's carriers at 300 K", "program": "The DFT code and BoltzTraP2 26.3.1"}, "notes": ["The distance to the next band is the least at one k-point, among the states within 0.1 eV of the edge.", "The masses are averaged over magnetic domains.", "The moments are held in their order, which a real crystal may have lost at 300 K. Another order, even of nearly the same energy, can halve or double a heavy mass.", "These masses can depend strongly on the U, and with the same U two codes differed by a quarter in one of our tests. Real carriers in such a crystal may hop as small polarons, which are left out.", "The remaining notes are on the crystal's structure and ground state.", "In our tests on five chlorides and bromides, the gap in r²SCAN with a U was up to 1.5 eV too narrow.", "r²SCAN+U+rVV10 can choose the wrong magnetic order, or give one to a crystal that really has none."], "caution": "Some of these results are doubtful; see the notes after them.", "values": {"electron_mass_mₑ": 2.0, "electron_density_of_states_mass_mₑ": 3.5, "effective_density_of_conduction_states_at_300_K_per_cm3": 1.7e+20, "distance_to_the_next_conduction_band_of_its_spin_eV": 0.01, "hole_mass_mₑ": 8.4, "hole_density_of_states_mass_mₑ": 7.2, "effective_density_of_valence_states_at_300_K_per_cm3": 4.9e+20, "distance_to_the_next_valence_band_of_its_spin_eV": 0.0}, "structure": {"cell": {"a": 10.602}, "sites": [["Cs", "8c", 0.25, 0.25, 0.25], ["Sr", "4a", 0, 0, 0], ["V", "4b", 0.5, 0.5, 0.5], ["Cl", "24e", 0.2652, 0, 0]], "relaxed_in": "r²SCAN+U+rVV10 (U = 1 eV on V)", "starting_structure": "a calculated one from the Alexandria database"}, "ground_state": {"method": "r²SCAN+U+rVV10", "program": "dft", "energy_above_hull_meV_per_atom": 22, "magnetic_order": "antiferromagnetic"}, "notes_on_the_results": {"notes": ["The magnetic cell is twice as large as the crystal's primitive cell. That folds the bands, so the next band can be the same one, brought from another wavevector.", "The remaining notes are on the crystal's structure and ground state.", "The spins lie 7.5 Å or more apart and hardly couple, so they would be paramagnetic at all but the lowest temperatures."], "on_the_method": {"known_error": "We have no test on magnets or on bands as narrow as its holes', whose masses depend strongly on the functional and the U, and whose real carriers often hop as small polarons."}}, "run_times": {"this_property": ["r²SCAN+U+rVV10 single point with band energies, 6 runs (20 atoms, 64 k-points, spin-polarised): from 14 s (bands at 1 k-point) to 3.8 min (bands at 320 k-points) on 16 vCPUs, summing to 8.1 min.", "BoltzTraP2, band interpolation and Boltzmann transport (20 atoms, 10 bands, 332 irreducible k-points): 3 s on 4 vCPUs (AMD EPYC).", "Together these used 2.2 vCPU-hours."]}}